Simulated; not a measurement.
{"formula": "MgCoMn3O8", "space_group": "R-3m", "property": "effective masses", "method": {"name": "r²SCAN+U without spin–orbit coupling or phonons, as the bare bands' conductivity masses, averaged over each edge's carriers at 300 K", "program": "The DFT code and BoltzTraP2 26.3.1"}, "notes": ["A carrier's mass is the harmonic mean over directions.", "The distance to the next band is the least at one k-point, among the states within 0.1 eV of the edge.", "A density-of-states mass is that of one band with both spins which would hold as many carriers.", "The moments are held in their order, which a real crystal may have lost at 300 K. Another order, even of nearly the same energy, can halve or double a heavy mass.", "These masses can depend strongly on the U, and with the same U two codes differed by a quarter in one of our tests. Real carriers in such a crystal may hop as small polarons, which are left out.", "Coordinates of k are in the reciprocal axes of the conventional cell.", "The remaining notes are on the crystal's structure and ground state.", "In our tests on oxides, the gap in r²SCAN with a U missed measured ones by 0.5 eV on average, and was about as often too wide as too narrow.", "r²SCAN+U can choose the wrong magnetic order, or give one to a crystal that really has none."], "caution": "Some of these results are doubtful; see the notes after them.", "structure": {"cell": {"a": 5.793, "c": 14.729}, "sites": [["Mg", "3a", 0, 0, 0], ["Co", "3b", 0, 0, 0.5], ["Mn", "9d", 0.5, 0, 0.5], ["O", "6c", 0, 0, 0.2326], ["O", "18h", 0.1527, 0.8473, 0.0974]], "relaxed_in": "r²SCAN+U (U = 2.3 eV on Co and 1.7 eV on Mn)", "starting_structure": "a calculated one from the Materials Project"}, "values": {"electron_mass_mₑ": 1.7, "electron_masses_by_direction_mₑ": {"in the ab plane": 1.7, "along c": 1.9}, "electron_density_of_states_mass_mₑ": 2.8, "effective_density_of_conduction_states_at_300_K_per_cm3": 1.2e+20, "conduction_bottom_at": "near k = (0, 0.47, 1.02)", "distance_to_the_next_conduction_band_of_its_spin_eV": 0.05, "distance_to_the_conduction_bottom_of_the_other_spin_eV": 0.48, "hole_mass_mₑ": 3.9, "hole_masses_by_direction_mₑ": {"in the ab plane": 2.7, "along c": 34}, "hole_density_of_states_mass_mₑ": 7.4, "effective_density_of_valence_states_at_300_K_per_cm3": 5.1e+20, "valence_top_at": "near k = (0, 0.47, 1.02)", "distance_to_the_next_valence_band_of_its_spin_eV": 0.05, "distance_to_the_valence_top_of_the_other_spin_eV": 0.04}, "ground_state": {"method": "r²SCAN+U", "program": "dft", "energy_above_hull_meV_per_atom": 48, "magnetic_order": "ferrimagnetic", "kind_of_order_is_decided_in_this_method": false}, "notes_on_the_results": {"notes": ["The remaining notes are on the crystal's structure and ground state.", "The crystal's relaxation began in space group C2/m with 13 atoms in the primitive cell, and ended within 0.03 Å of the higher symmetry of space group R-3m.", "The magnetic order is undecided, since the lowest states are too close to rank with confidence.", "The gap depends on the order: in r²SCAN+U and on the same k-points, another state, with opposed spins and no net moment, has a gap that is 0.17 eV wider."], "on_the_method": {"known_error": "We have no test on magnets or on bands as narrow as its holes', whose masses depend strongly on the functional and the U, and whose real carriers often hop as small polarons."}}, "run_times": {"this_property": ["r²SCAN+U single point with band energies, 7 runs (13 atoms, 400 k-points, spin-polarised): from 7 s (bands at 21 k-points) to 34 s (bands at 320 k-points) on 16 vCPUs (Intel Xeon), summing to 2.1 min.", "BoltzTraP2, band interpolation and Boltzmann transport (13 atoms, 9 bands, 544 irreducible k-points): 24 s on 4 vCPUs (AMD EPYC).", "Together these used 35 vCPU-minutes."]}}